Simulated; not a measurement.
{"formula": "C15H14BrN3O4", "space_group": "P2_1", "property": "orbital make-up of the electronic states", "method": {"name": "r²SCAN+rVV10, with Löwdin's projections of the states", "program": "our DFT code", "known_error": "In our tests on 61 crystals, our DFT code and VASP agreed within 0.05 eV on a centre and 1 point on a share nine times in ten, but another choice of orbitals often changes a share by 10 to 60% of itself, and typically moves a centre by 0.1 eV, or by 0.3 for an early metal's d and 0.7 for a metal's p."}, "notes": ["Our DFT code projects the states on free atoms' orbitals, made orthogonal by Löwdin's method, and our own script averages over energy, so counts and shares are approximate.", "A shell's centre is the mean energy of the middle 80% of its filled states, over all its element's atoms, and its marks are the means around their 10% and 90% points. Its count includes its share of the bonds, so a formally empty shell has one too.", "Energies are from the valence-band top, and states are counted down to −12 eV. A shell may have gaps between its marks, so its centre is a mean and needn't be a level. Weight in a distant band can pull a mark far out, and the centre too.", "The shares of the highest filled and the lowest empty state are means over any states that are degenerate with them. Those within 0.3 eV can differ, since a flatter band nearby can outweigh that state.", "The rest of the states lies in shells that aren't named, such as most elements' outer s, or in no orbital, as between the atoms.", "These states are calculated without spin–orbit coupling, which would split Br 4p.", "The remaining notes are on the crystal's structure and ground state.", "In a crystal of molecules, the gap in r²SCAN+rVV10 was typically 35 to 45% narrower than by G₀W₀ in our tests."], "caution": "Some of these results are doubtful; see the notes after them.", "values": {"filled_shells": {"C 2p": {"electrons_per_atom": 2.6, "centre_eV": -5.24, "lower_mark_eV": -9.4, "upper_mark_eV": -1.5}, "H 1s": {"electrons_per_atom": 0.7, "centre_eV": -5.83, "lower_mark_eV": -9.9, "upper_mark_eV": -2.8}, "O 2p": {"electrons_per_atom": 4.4, "centre_eV": -3.72, "lower_mark_eV": -8.2, "upper_mark_eV": -1.1}, "N 2p": {"electrons_per_atom": 2.7, "centre_eV": -6.75, "lower_mark_eV": -10.1, "upper_mark_eV": -1.8}, "Br 4p": {"electrons_per_atom": 5.7, "centre_eV": -0.14, "lower_mark_eV": -0.7, "upper_mark_eV": 0.0}}, "shares_within_0.3_eV_of_the_valence_band_top_percent": {"Br 4p": 88, "C 2p": 5, "O 2p": 4, "N 2p": 1, "H 1s": 1, "the rest": 2}, "shares_within_0.3_eV_of_the_conduction_band_bottom_percent": {"O 2p": 44, "N 2p": 29, "C 2p": 23, "H 1s": 1, "the rest": 3}, "shares_of_the_highest_filled_state_percent": {"Br 4p": 83, "C 2p": 8, "O 2p": 6, "H 1s": 1, "the rest": 2}, "shares_of_the_lowest_empty_state_percent": {"O 2p": 45, "N 2p": 29, "C 2p": 22, "Br 4p": 1, "the rest": 3}}, "structure": {"cell": {"a": 7.204, "b": 12.93, "c": 7.953, "beta": 104.05}, "sites": [["C", "2a", 0.0987, -0.0016, 0.353], ["C", "2a", 0.104, 0.1237, 0.5947], ["C", "2a", 0.1167, 0.489, 0.729], ["C", "2a", 0.162, 0.1429, 0.7693], ["C", "2a", 0.1536, 0.4068, 0.024], ["C", "2a", 0.1622, 0.495, 0.9257], ["C", "2a", 0.1956, 0.8923, 0.3676], ["C", "2a", 0.2035, 0.409, 0.2042], ["C", "2a", 0.228, 0.5854, 0.0181], ["C", "2a", 0.2347, 0.9549, 0.6402], ["C", "2a", 0.2553, 0.0655, 0.8813], ["C", "2a", 0.2707, 0.5, 0.2908], ["C", "2a", 0.2859, 0.5888, 0.1976], ["C", "2a", 0.2919, 0.9699, 0.8179], ["C", "2a", 0.374, 0.3785, 0.7081], ["H", "2a", 0.0312, 0.1789, 0.499], ["H", "2a", 0.1044, 0.3355, 0.9575], ["H", "2a", 0.1347, 0.2184, 0.8158], ["H", "2a", 0.1687, 0.0536, 0.2842], ["H", "2a", 0.1898, 0.5527, 0.6803], ["H", "2a", 0.1932, 0.3388, 0.2756], ["H", "2a", 0.3133, 0.5034, 0.4308], ["H", "2a", 0.3035, 0.0819, 1.0191], ["H", "2a", 0.3372, 0.6606, 0.2624], ["H", "2a", 0.343, 0.8072, 0.5897], ["H", "2a", 0.3636, 0.908, 0.8998], ["H", "2a", 0.4013, 0.3163, 0.6247], ["H", "2a", 0.4271, 0.3557, 0.8432], ["H", "2a", 0.447, 0.4494, 0.6845], ["O", "2a", 0.1051, 0.7032, 0.8015], ["O", "2a", 0.1717, 0.3941, 0.667], ["O", "2a", 0.208, 0.8356, 0.2503], ["O", "2a", 0.3733, 0.7393, 0.9844], ["N", "2a", 0.1389, 0.03, 0.5352], ["N", "2a", 0.2369, 0.6828, 0.9284], ["N", "2a", 0.2649, 0.8731, 0.5422], ["Br", "2a", 0.4722, 0.1663, 0.3572]], "relaxed_in": "r²SCAN+rVV10", "starting_structure": "a measured one from the Crystallography Open Database"}, "ground_state": {"method": "r²SCAN+rVV10", "program": "our DFT code", "energy_above_hull_meV_per_atom": 327, "magnetic_order": "none"}, "notes_on_the_results": {"notes": ["What a shell has below the lowest energy that is counted, as in the 2s bands of N, O and F, is left out, so its count can be short. That limit may run through a band here, so the marks and centres of N 2p may depend on it."]}, "run_times": {"this_property": ["Our DFT code, r²SCAN+rVV10 single point with density of states (74 atoms, 48 k-points, 280-point k-mesh for the density of states): 3.8 min on 16 vCPUs (AMD EPYC)."]}}